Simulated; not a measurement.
{"step": "AlHI2* → AlI2* + H*", "face": "Al₃Ta(110)", "about": "Part of a network of reactions for the thermal atomic layer deposition of Al3Ta on itself. The slab was cut from the crystal at rev-vdW-DF2's lattice (a = 3.846, c = 8.550 Å), and is 8.1 Å thick, with its lowest 57% of atoms held and Al outermost. In rev-vdW-DF2 it had the lowest surface energy of 23 endings of 9 low-index faces that aren't polar, each in its smallest cell, at chemical potentials midway between those of the film's equilibria with its two neighbouring solids. In rev-vdW-DF2's tests of this slab with Cl, CO and an adatom, a finer k-mesh than the energies' moved an energy of adsorption by up to 0.01 eV (0.7%), a wider cell (where the site was the same) by 0.01 eV (0.6%), and more held layers by 0.04 eV (2.3%), where the percentages are of those energies' mean size.", "method": "Plane-wave PAW DFT in our DFT code. rev-vdW-DF2 made the structures and vibrations, from starts that learned potentials proposed, and r²SCAN+rVV10, optB88-vdW and RPBE are single points on those structures. optB88-vdW is close kin to rev-vdW-DF2, so their agreement shows little, and RPBE has no dispersion, so it binds large fragments too weakly. A star marks what is adsorbed. Each fragment is alone in its cell on a clean face, where a film that grows is crowded and rough. Energies are electronic, with no zero-point energy unless they say so. The slab is Al66Ta18, with its lowest 48 atoms held, in a cell of 1.40 nm² by 25 Å, with a dipole correction. Its k-mesh is 2×2 shifted for structures and 3×3 for energies, which are extrapolated from a Gaussian smearing of 0.2 eV. Each energy had a search for lower electronic states. rev-vdW-DF2's also tested for a magnet, and the other methods have spin only where it found one. Wavenumbers are with the slab held still, so by the reduced mass the stretch of a bond to one of its atoms is too low, by up to about half where that atom is much the lighter. Reactants and products are each at their lowest found, and apart, from runs that aren't among those timed here. Free molecules and solids were relaxed in rev-vdW-DF2 too, in cells and meshes of their own, and each method has one cutoff for them and the slab. Atoms count as bonded within 1.22 times the sum of their covalent radii plus 0.1 Å, and hollows of different stacking aren't told apart.", "search": "The learned potential PET-MAD began 18 scans and 40 guesses with the bonds half made, and refined the lowest, which it also tried at 24 other places. Another learned potential climbed from 32 copies of the lowest tops. DFT tried 3 of the lowest paths, and a lower one may exist. Moves between sites and conformers are taken to be faster than the step. One calculator jumped between all these structures, which is the likely cause of any warning on its trajectory's energy.", "known_errors": ["Against 15 barriers of small molecules on Ru, Rh, Ir and NiAl, derived from measurements (three are those of functionals that match molecular beams, one of them RPBE), the mean absolute error was 0.41 eV (46% of the mean size) in rev-vdW-DF2, 0.50 (55%) in r²SCAN+rVV10, 0.35 (39%) in optB88-vdW and 0.16 (18%) in RPBE. On average rev-vdW-DF2 put the 7 from the gas 0.56 eV (77%) too low, the 5 splittings on the surface 0.29 eV (31%) too low and the 3 recombinations 0.28 eV (22%) too high. In rev-vdW-DF2, 29 differences between them of over 0.2 eV (0.87 on average) were 58% off, and 86% had the right sign. So rev-vdW-DF2 missed our pass mark (0.2 eV and 25%, with differences under 50% off and 85% right in sign). RPBE met it. Trends between faces are barely tested. No measured case had a halogen, a precursor or a large ligand, or was on Mo or a silicide.", "In all 26 whole reactions that were checked against tabulated enthalpies (of metal halides, carbonyls and RuO₄), all four methods put the way from the gaseous precursor to the film too far uphill, by a mean 1.6 to 1.9 eV a molecule (47% to 57% of the mean size). Their spread doesn't show this error, and how it's shared among the steps is unknown.", "A random 162 steps were searched again on PET-MAD alone, about three times as hard and from another seed. In rev-vdW-DF2 its top was over 0.1 eV lower (about 14% of a typical barrier) in 24, and that much higher in 11. Only 10 of the lower ones were converged saddles that lead to the products, and those were at most 0.5 eV lower.", "As a test of the program alone, VASP made r²SCAN+rVV10 single points on the same structures for 1099 steps of smaller fragments without spin. Its barriers differed from our DFT code's by a mean 0.004 eV (0.6% of their mean size), and by at most 0.03."], "outcome": "The top is a saddle that was converged on DFT's forces, with a negative curvature along its mode. DFT relaxations from its two sides gave the structures before and after it. Those could stop at 0.05 eV/Å, so either may be a shelf and no true minimum.", "top_above_the_reactants_eV": {"rev-vdW-DF2": 0.55, "r²SCAN+rVV10": 0.62, "optB88-vdW": 0.56, "RPBE": 0.55, "range": "0.07 eV, 12% of their mean size (0.07 eV without RPBE)"}, "top_above_the_free_molecule_eV": {"rev-vdW-DF2": -1.99, "r²SCAN+rVV10": -2.11, "optB88-vdW": -1.92, "RPBE": -1.17, "range": "0.94 eV, 52% of their mean size (0.19 eV without RPBE)", "signs": "agree"}, "reaction_energy_eV": {"rev-vdW-DF2": 0.67, "r²SCAN+rVV10": 0.75, "optB88-vdW": 0.69, "RPBE": 0.64, "range": "0.11 eV, 16% of their mean size (0.08 eV without RPBE)", "signs": "agree"}, "rates": {"about": "By transition-state theory, at kT/h over the highest in free energy of the top and the two sides, with no tunnelling, diffusion or count of equivalent paths. Where two fragments meet, a constant is per site, and is to be multiplied by both coverages. The adsorbate's atoms vibrate harmonically on a rigid slab, with imaginary modes and those under 50 cm⁻¹ raised to that, which understates the entropy of what is loosely bound.", "°C": [200, 300, 400], "forward": {"rev-vdW-DF2_zero_point_change_to_the_top_eV": -0.06, "rev-vdW-DF2_prefactor_over_the_top_at_300_°C_per_s": "1.6e+13", "log10_rate_constant_per_s": {"rev-vdW-DF2": [6.5, 7.8, 8.7], "r²SCAN+rVV10": [5.7, 7.1, 8.2], "optB88-vdW": [6.4, 7.7, 8.6], "RPBE": [6.9, 8.1, 9.0], "range": [1.2, 1.0, 0.8], "range_without_RPBE": [0.8, 0.7, 0.5]}}, "backward": "In every method its free energy only falls, so it's at the theory's ceiling of kT/h, about 1e13 per s.", "from_the_gas": {"about": "Of an ideal gas that is trapped at every collision, and then either leaves or takes this step, on 15 sites a nm².", "collisions_per_site_and_s_at_10_Pa": [4800.0, 4400.0, 4000.0], "log10_chance_per_collision": {"rev-vdW-DF2": [0.0, 0.0, 0.0], "r²SCAN+rVV10": [0.0, 0.0, 0.0], "optB88-vdW": [0.0, 0.0, 0.0], "RPBE": [0.0, 0.0, 0.0], "range": [0.0, 0.0, 0.0], "range_without_RPBE": [0.0, 0.0, 0.0]}}}, "in_rev-vdW-DF2": {"apart": {"AlHI2*": "Al to 3 Al and 1 Ta; H to 1 Al; I to 1 Al (×2)", "AlI2*": "Al to 4 Al and 1 Ta; I to 1 Al (×2)", "H*": "H to 2 Al"}, "along_the_path": {"before": {"eV_against_the_top_on_the_structures_mesh": -0.53, "parting_Al1–H2_Å": 1.78, "bonded": "Al to 3 Al and 1 Ta; H to 1 Al; I to 1 Al (×2)"}, "top": {"eV_against_the_top_on_the_structures_mesh": 0.0, "parting_Al1–H2_Å": 2.61, "bonded": "Al to 4 Al and 1 Ta; H to 1 Al; I to 1 Al (×2)"}, "after": {"eV_against_the_top_on_the_structures_mesh": -0.03, "parting_Al1–H2_Å": 2.85, "bonded": "Al to 4 Al and 1 Ta; H to 2 Al; I to 1 Al (×2)"}}, "at_the_top": {"bonds_to_the_slab_Å": {"Al1–Ta(s)": [2.62], "Al1–Al(s)": [2.85, 2.9, 2.96, 2.97], "H2–Al(s)": [1.69], "I3–Al(s)": [3.19], "I4–Al(s)": [2.97]}, "own_bonds_Å": {"Al1–I3": 2.62, "Al1–I4": 2.64}, "bader_charge_e": -1.16, "bader_charges_e": {"Al1": 1.03, "H2": -0.8, "I3": -0.68, "I4": -0.71}, "work_function_eV": {"clean": 4.01, "with_it": 4.31}, "d_band_centre_of_the_bonded_atoms_when_clean_eV": 0.47, "largest_move_of_a_slab_atom_Å": 0.17, "wavenumbers_cm-1": "343i 20 28 32 59 67 100 143 294 336 600 1467", "structure_Å": "Al1 0.00 0.00 1.37; H2 0.45 -2.57 1.39; I3 -1.81 -1.00 2.97; I4 1.54 1.47 2.93; Ta(s) 0.09 0.01 -1.24; Al(s) -1.28 2.18 -0.03; Al(s) 1.51 -2.23 0.13; Al(s) 1.51 2.19 0.05; Al(s) -1.26 -2.20 0.07"}}, "notes": ["No barrier was sought between the gas and its adsorbed state.", "In rev-vdW-DF2, r²SCAN+rVV10, optB88-vdW, RPBE the top lies below the reactants or the products, so the barrier is only the rise to the higher of those."], "run_times": ["a search for a fragment's poses with the learned potential PET-MAD (88 atoms): 465 s on 16 vCPUs (AMD EPYC).", "a search for a step's saddles with the learned potential PET-MAD (88 atoms): 956 s on 16 vCPUs (Intel Xeon).", "rev-vdW-DF2 search for a saddle and its ends in our DFT code, with the learned potential PET-MAD choosing the steps, 2 runs (88 atoms): 524 to 1,249 s each on 16 vCPUs (Intel Xeon).", "rev-vdW-DF2 relaxation of a slab in our DFT code (84 atoms): 35 s on 16 vCPUs (AMD EPYC).", "rev-vdW-DF2 single point on a slab in our DFT code, with a search for lower electronic states, 3 runs (84 to 88 atoms): 18 to 316 s each on 16 vCPUs (AMD EPYC).", "r²SCAN+rVV10 single point on a slab in our DFT code, with a search for lower electronic states, 2 runs (84 to 88 atoms): 126 to 204 s each on 16 vCPUs (AMD EPYC).", "optB88-vdW single point on a slab in our DFT code, with a search for lower electronic states, 2 runs (84 to 88 atoms): 29 to 43 s each on 16 vCPUs (AMD EPYC).", "RPBE single point on a slab in our DFT code, with a search for lower electronic states, 2 runs (84 to 88 atoms): 28 to 35 s each on 16 vCPUs (AMD EPYC).", "searches for saddles and their ends with a learned potential, and not DFT (88 atoms): 21 s on one shared H100.", "rev-vdW-DF2 force constants of an adsorbate by finite differences in our DFT code (88 atoms): 329 s on 16 vCPUs (Intel Xeon)."]}